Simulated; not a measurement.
{"formula": "Co2FeGeO6", "space_group": "R3", "property": "magnetic ordering temperature, exchange couplings and magnons", "method": {"name": "r²SCAN+U (U = 2.3 eV on Co and 2.5 eV on Fe) fit to collinear orders' energies, with a classical Monte Carlo", "program": "The DFT code and UppASD 6.0.2", "known_error": "On oxides and fluorides with a U it was mostly too low, and came within a quarter of the measured ordering temperature for 7 of 9 in our first test but only 1 of 11 in a second, where it gave 0.1 to 2 times the measured one, and it was far too high for a ferromagnetic iodide."}, "notes": ["The couplings are from the energies of collinear orders, with the relaxed crystal held. 17 runs were made, in cells of up to 20 atoms. The k-meshes have 50 to 100 points.", "The magnons are from linear spin-wave theory without anisotropy.", "The Curie–Weiss temperature is much rougher than an ordering temperature, and can have the wrong sign where couplings compete.", "A coupling's neighbours are the number of such pairs that an atom of its first site has, on average.", "With a U the couplings and magnons may still be too strong. Classical spins order too low, which can hide that in the temperature.", "An element's sites are numbered as they come in the structure.", "The remaining notes are on the crystal's structure and ground state.", "In our tests on oxides, the gap in r²SCAN with a U missed measured ones by 0.5 eV on average, and was about as often too wide as too narrow.", "r²SCAN+U can choose the wrong magnetic order, or give one to a crystal that really has none."], "caution": "Some of these results are doubtful; see the notes after them.", "values": {"neel_temperature_K": 111, "mean_field_temperature_K": 146, "curie_weiss_temperature_K": 8.5, "model_keeps_the_order": true, "magnon_bandwidth_meV": 24, "fastest_magnon_speed_km_per_s": 5.0, "slowest_magnon_speed_km_per_s": 4.0, "mean_spins_with_what_they_induce_μB": {"Co2": 3.0, "Fe": 5.0}, "chief_couplings": [{"pair": "Co2–Fe", "distance_Å": 2.96, "neighbours": 3, "spins": "parallel", "J_meV": 5.17}, {"pair": "Co2–Fe", "distance_Å": 3.77, "neighbours": 1, "spins": "opposed", "J_meV": -2.4}, {"pair": "Co2–Fe", "distance_Å": 6.02, "neighbours": 3, "spins": "opposed", "J_meV": -5.05}, {"pair": "Co2–Co2", "distance_Å": 4.94, "neighbours": 6, "spins": "parallel", "J_meV": 0.49}, {"pair": "Co2–Co2", "distance_Å": 7.29, "neighbours": 6, "spins": "opposed", "J_meV": 0.59}, {"pair": "Fe–Fe", "distance_Å": 4.94, "neighbours": 6, "spins": "parallel", "J_meV": 1.05}, {"pair": "Fe–Fe", "distance_Å": 5.36, "neighbours": 6, "spins": "opposed", "J_meV": -0.53}]}, "structure": {"cell": {"a": 4.945, "c": 13.596}, "sites": [["Co", "3a", 0, 0, 0], ["Co", "3a", 0, 0, 0.4787], ["Fe", "3a", 0, 0, 0.2016], ["Ge", "3a", 0, 0, 0.6863], ["O", "9b", 0.0085, 0.6972, 0.5975], ["O", "9b", 0.0465, 0.3499, 0.7534]], "relaxed_in": "r²SCAN+U (U = 2.3 eV on Co and 2.5 eV on Fe)", "starting_structure": "a calculated one from the Alexandria database"}, "ground_state": {"method": "r²SCAN+U", "program": "dft", "energy_above_hull_meV_per_atom": 41, "magnetic_order": "antiferromagnetic"}, "notes_on_the_results": {"notes": ["They are fitted to E = −Σ J e·e over pairs of unit vectors, so a positive J favours parallel spins. There are 10 couplings, out to 7.3 Å, which take in those of longer bonds. Of the couplings, 3 are too small to tell from none, and taken as none. The fit has no separate term for 2 bonds within that reach, the shortest at 6.22 Å, so their couplings are either missing or taken in by others. The fit misses the energies by 0.55 meV per spin, where those energies span 33 meV per spin. So large a misfit could hide weak couplings that matter, so the results are rough.", "All of one atom's couplings add up to: Co2 +32.4, Fe +42.5 meV. In such a sum each counts as positive where it favours this order. In the model, parallel spins lie 17 meV per spin above this order, with the structure held.", "In the model this order is stable against every small turn, so no spiral, canting or other order lies lower.", "With the same couplings, quantum spins that all had one S would have mean-field and Curie–Weiss temperatures (S + 1)/S times as large as these classical ones. But the model's moments differ in size, and if the real spins do too, no such factor holds."]}, "run_times": {"this_property": ["r²SCAN+U single point, 7 runs (spin-polarised): from 8 s (10 atoms, 100 k-points) to 37 s (20 atoms, 50 k-points) on 4 vCPUs (AMD EPYC), summing to 2.4 min.", "r²SCAN+U single point, 10 runs (20 atoms, 60 k-points, spin-polarised): 26 to 37 s each on 16 vCPUs (AMD EPYC), summing to 4.9 min.", "UppASD, classical Heisenberg Monte Carlo temperature scan with the model's ground state and spin waves (4 spins and 38 couplings per cell, supercells of some thousands of spins): 26 s on 16 vCPUs (Intel Xeon).", "Together these used 95 vCPU-minutes."]}}